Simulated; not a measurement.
{"material": "ScSi on InP(001)", "family": "semiconductors under one contact", "design": {"semiconductor": "InP", "face": "(001)", "contact": "ScSi"}, "name": "ScSi on InP(001)", "semiconductor": "InP", "semiconductor_face": "(001)", "contact": "ScSi", "contact_structure": "CrB type", "contact_space_group": "Cmcm", "spin": "none, so any magnetic order is left out", "terminating_element": null, "segregated_element": null, "method": "Periodic cells of alternating semiconductor and contact, each with two interfaces and its own orientation of the contact, which takes the strain. The learned potential PET-MAD chose each cell's endings and arrangement. Our DFT code then relaxed all but the semiconductor's middle in r²SCAN (PAW, 480 eV). A barrier joins r²SCAN's Fermi level to the bulk's HSE06 band edges through the electrostatic potential in that middle, with spin–orbit coupling in the valence edge. It and the interface energy are means of the cell's two interfaces. The interface energy is against the bulk semiconductor and the strained contact, whose strain energy is the learned potential's, at the chemical potentials given, which are in the middle of any range that is left free, and against the pure element for any added atoms. That with no reservoir has each cell at the potentials that favour it least, of those that the two crystals allow. A relaxation has settled once its forces are under 0.12 eV/Å and the next step promises under 0.03 eV, or once they are under 0.35 eV/Å and two steps have gained under 0.03 eV.", "check_against_measurements": {"summary": "The calculated electron barriers were compared with 84 published values, for cleanly laid metals and a few silicides on 16 semiconductors, and their difference between two semiconductors under one contact was 0.42 eV off (root mean square), or 0.38 eV without two partly finished cases. Diamond, SiC, GaN and ZnO were then set aside, as their barriers had been 0.6 to 1.2 eV off in separate checks of changing the contact, and on the other eleven it was 0.30 eV off, against 0.58 eV for predicting none, with barriers that were 0.16 eV too low on average, and nearly 0.4 eV on ZnS, ZnTe and CdTe. The difference between two contacts on one III–V crystal was worse than predicting none, and so was that between two nitrides or other such compounds on Si or Ge. On Ge, counting a later comparison, six of the seven contacts that were calculated under 0.35 eV measure 0.49 to 0.60. The ordered alloys, InAs, GaSb, AlSb, AlP, BP, BAs, BeTe, CdSe, the polar faces of CdS, compound contacts on any of these but Si and Ge, hole barriers, interface energies and the effect of changing the face are unchecked.", "properties": {"electron barrier": {"bar": "missed, with an error in a change of 0.42 eV, against a bar of 0.40 and 1.50 for predicting no change, once two partly finished cases are counted", "least_change_taken_as_resolved": "0.45 eV"}}, "failed": {"a barrier's change between two contacts on one III–V crystal": "an error in a change of 0.22 eV, against a bar of 0.40 and 0.17 for predicting no change", "a barrier's change between two nitrides or other such compounds on Si or Ge": "an error in a change of 0.36 eV, against a bar of 0.40 and 0.26 for predicting no change"}}, "notes": ["every interface is clean and at 0 K; the search lets the outer 3 to 4 Å of each crystal mix, which for a reactive metal can take up most or all of the contact, as that may be only 11 Å thick", "the search is short and can miss the lowest arrangement, and the barriers have no image lowering or band bending", "the k-mesh is shifted to leave out the zone's centre, so states at a band's very edge aren't sampled; a negative barrier means that the Fermi level lies in the band, and its size is rough", "VASP supplied the band edges' small steps from the k-mesh to the true extrema, and the spin–orbit shift"], "caution": "Some of these results are doubtful; see the notes after them.", "electron_barrier_eV": 0.2, "hole_barrier_eV": 1.13, "hse06_band_gap_eV": 1.34, "interface_energy_J_per_m2": -1.2, "interface_energy_with_no_reservoir_J_per_m2": 0.18, "values_are": "means over the cells", "cells_without_a_result": 0, "barrier_standard_error_eV": 0.3, "barrier_standard_error_is": "from the difference between a cell's two interfaces", "chemical_potentials_against_the_elements_eV": {"In": -0.38, "P": -0.38, "Sc": -0.89, "Si": -0.89}, "cells": [{"contact_face": "(010)", "contact_strains_percent": [1.9, -6.4], "area_angstrom2": 69.7, "formula": "In32P38Sc31Si20", "electron_barrier_eV": 0.2, "hole_barrier_eV": 1.13, "interface_energy_J_per_m2": -1.2, "rough_electron_barriers_at_the_semiconductors_upper_and_lower_faces_from_the_field_in_its_middle_eV": [-0.1, 0.51], "k_mesh": [4, 4, 1], "largest_force_eV_per_angstrom": 0.065, "relaxation_settled": true, "thickest_mixed_layer_angstrom": 2.3, "contact_atoms": 51, "contact_atoms_over_3.6_angstrom_from_the_semiconductors": 30, "structure_from_the_learned_potential": {"lattice_angstrom": [[8.349, 0.0, 0.0], [0.0, 8.349, 0.0], [-0.786, 2.516, 38.606]], "species": ["Si", "Si", "Si", "Si", "Si", "Sc", "Sc", "Sc", "Sc", "Sc", "Sc", "Sc", "Sc", "Sc", "Sc", "P", "P", "P", "P", "P", "In", "In", "In", "In", "P", "P", "P", "P", "In", "In", "In", "In", "P", "P", "P", "P", "In", "In", "In", "In", "P", "P", "P", "P", "In", "In", "In", "In", "P", "P", "P", "P", "In", "In", "In", "In", "P", "P", "P", "P", "In", "In", "In", "In", "P", "P", "P", "P", "In", "In", "In", "In", "P", "P", "P", "P", "In", "In", "In", "Sc", "In", "P", "P", "P", "P", "P", "Sc", "Sc", "Sc", "Sc", "Sc", "Sc", "Sc", "Sc", "Sc", "Sc", "Si", "Si", "Si", "Si", "Si", "Si", "Si", "Si", "Si", "Si", "Sc", "Sc", "Sc", "Sc", "Sc", "Sc", "Sc", "Sc", "Sc", "Sc", "Si", "Si", "Si", "Si", "Si"], "cartesian_positions_angstrom": [[8.262, 6.175, -15.97], [1.584, 2.848, -15.968], [6.582, 1.162, -15.966], [4.908, 4.51, -15.944], [3.264, 7.848, -15.945], [0.753, 0.336, -15.376], [7.416, 3.667, -15.367], [2.411, 5.354, -15.322], [5.764, 7.0, -15.32], [4.083, 2.004, -15.295], [1.564, 2.842, -13.142], [6.596, 1.152, -13.139], [4.932, 4.491, -13.1], [3.237, 7.87, -13.09], [8.27, 6.179, -13.076], [0.729, 0.323, -12.819], [7.434, 3.686, -12.802], [2.445, 5.359, -12.678], [5.733, 6.996, -12.666], [4.082, 2.006, -12.608], [6.476, 2.241, -10.409], [1.804, 1.981, -10.383], [6.841, 6.392, -10.294], [1.449, 6.101, -10.29], [2.117, 8.231, -8.939], [6.223, 4.287, -8.903], [6.309, 0.094, -8.875], [2.054, 4.092, -8.834], [4.143, 4.199, -7.384], [4.2, 8.329, -7.424], [-0.034, 4.157, -7.355], [0.041, 8.354, -7.374], [4.178, 6.273, -5.904], [4.175, 2.08, -5.935], [-0.001, 6.261, -5.906], [0.0, 2.077, -5.894], [6.262, 2.087, -4.428], [6.262, 6.262, -4.428], [2.087, 2.087, -4.428], [2.087, 6.262, -4.428], [6.262, 4.174, -2.952], [6.262, 0.0, -2.952], [2.087, 4.174, -2.952], [2.087, 0.0, -2.952], [0.0, 8.349, -1.476], [0.0, 4.174, -1.476], [4.174, 8.349, -1.476], [4.174, 4.174, -1.476], [0.0, 2.087, 0.0], [0.0, 6.262, 0.0], [4.174, 2.087, 0.0], [4.174, 6.262, 0.0], [2.087, 6.262, 1.476], [2.087, 2.087, 1.476], [6.262, 6.262, 1.476], [6.262, 2.087, 1.476], [2.087, 0.0, 2.952], [2.087, 4.174, 2.952], [6.262, 0.0, 2.952], [6.262, 4.174, 2.952], [4.174, 4.174, 4.428], [4.174, 8.349, 4.428], [0.0, 4.174, 4.428], [0.0, 0.0, 4.428], [4.173, 6.279, 5.936], [4.192, 2.074, 5.929], [-0.07, 6.267, 5.9], [0.026, 2.074, 5.928], [6.284, 2.091, 7.384], [6.243, 6.25, 7.45], [2.116, 2.019, 7.391], [2.023, 6.271, 7.29], [6.363, 8.357, 8.884], [6.198, 4.158, 8.906], [2.113, 4.199, 8.813], [2.071, 8.247, 9.113], [8.331, 3.792, 10.245], [4.325, 0.571, 10.324], [8.272, 0.862, 10.416], [2.529, 5.987, 10.612], [4.328, 3.527, 10.652], [0.835, 5.362, 12.548], [4.075, 7.049, 12.586], [7.428, 0.288, 12.828], [5.867, 3.689, 12.933], [2.433, 2.005, 12.976], [8.326, 2.79, 13.173], [4.933, 1.238, 13.224], [6.621, 6.171, 13.208], [3.337, 4.477, 13.281], [1.603, 7.905, 13.288], [0.791, 5.35, 15.361], [4.13, 7.029, 15.367], [7.483, 0.339, 15.445], [5.801, 3.689, 15.481], [2.466, 2.015, 15.508], [6.637, 6.196, 16.023], [1.638, 7.837, 16.054], [8.307, 2.858, 16.062], [4.977, 1.167, 16.067], [3.288, 4.543, 16.071], [6.644, 2.009, 17.634], [1.614, 3.704, 17.632], [8.313, 7.011, 17.602], [4.958, 5.375, 17.62], [3.316, 0.326, 17.631], [7.459, 4.525, 18.295], [2.46, 6.192, 18.313], [0.805, 1.172, 18.303], [5.818, 7.855, 18.304], [4.13, 2.854, 18.311], [6.64, 2.01, 20.399], [1.631, 3.684, 20.406], [8.308, 7.022, 20.392], [4.961, 5.356, 20.405], [3.304, 0.342, 20.408], [7.47, 4.52, 21.061], [2.463, 6.193, 21.095], [0.803, 1.174, 21.077], [5.803, 7.86, 21.082], [4.134, 2.848, 21.093]]}, "structure_relaxed_in_r2scan": {"lattice_angstrom": [[8.349, 0.0, 0.0], [0.0, 8.349, 0.0], [-0.779, 2.53, 38.594]], "species": ["Si", "Si", "Si", "Si", "Si", "Sc", "Sc", "Sc", "Sc", "Sc", "Sc", "Sc", "Sc", "Sc", "Sc", "P", "P", "P", "P", "P", "In", "In", "In", "In", "P", "P", "P", "P", "In", "In", "In", "In", "P", "P", "P", "P", "In", "In", "In", "In", "P", "P", "P", "P", "In", "In", "In", "In", "P", "P", "P", "P", "In", "In", "In", "In", "P", "P", "P", "P", "In", "In", "In", "In", "P", "P", "P", "P", "In", "In", "In", "In", "P", "P", "P", "P", "In", "In", "In", "Sc", "In", "P", "P", "P", "P", "P", "Sc", "Sc", "Sc", "Sc", "Sc", "Sc", "Sc", "Sc", "Sc", "Sc", "Si", "Si", "Si", "Si", "Si", "Si", "Si", "Si", "Si", "Si", "Sc", "Sc", "Sc", "Sc", "Sc", "Sc", "Sc", "Sc", "Sc", "Sc", "Si", "Si", "Si", "Si", "Si"], "cartesian_positions_angstrom": [[8.256, 6.155, -15.969], [1.572, 2.83, -15.971], [6.578, 1.142, -15.969], [4.903, 4.493, -15.94], [3.257, 7.829, -15.94], [0.742, 0.313, -15.397], [7.408, 3.648, -15.38], [2.399, 5.337, -15.337], [5.762, 6.984, -15.337], [4.08, 1.989, -15.308], [1.541, 2.828, -13.116], [6.593, 1.107, -13.118], [4.914, 4.471, -13.091], [3.237, 7.856, -13.082], [8.266, 6.16, -13.061], [0.726, 0.288, -12.838], [7.428, 3.696, -12.813], [2.44, 5.343, -12.686], [5.728, 6.973, -12.678], [4.073, 1.982, -12.634], [6.451, 2.254, -10.43], [1.81, 2.021, -10.378], [6.858, 6.386, -10.298], [1.448, 6.114, -10.297], [2.134, 8.25, -8.947], [6.219, 4.285, -8.9], [6.309, 0.1, -8.876], [2.073, 4.12, -8.808], [4.154, 4.21, -7.373], [4.201, 8.333, -7.429], [-0.028, 4.162, -7.371], [0.052, 8.365, -7.399], [4.182, 6.284, -5.887], [4.175, 2.083, -5.925], [-0.002, 6.27, -5.906], [0.0, 2.082, -5.891], [6.262, 2.087, -4.428], [6.262, 6.262, -4.428], [2.087, 2.087, -4.428], [2.087, 6.262, -4.428], [6.262, 4.174, -2.952], [6.262, 0.0, -2.952], [2.087, 4.174, -2.952], [2.087, 0.0, -2.952], [0.0, 8.349, -1.476], [0.0, 4.174, -1.476], [4.174, 8.349, -1.476], [4.174, 4.174, -1.476], [0.0, 2.087, 0.0], [0.0, 6.262, 0.0], [4.174, 2.087, 0.0], [4.174, 6.262, 0.0], [2.087, 6.262, 1.476], [2.087, 2.087, 1.476], [6.262, 6.262, 1.476], [6.262, 2.087, 1.476], [2.087, 0.0, 2.952], [2.087, 4.174, 2.952], [6.262, 0.0, 2.952], [6.262, 4.174, 2.952], [4.174, 4.174, 4.428], [4.174, 8.349, 4.428], [0.0, 4.174, 4.428], [0.0, 0.0, 4.428], [4.178, 6.279, 5.928], [4.195, 2.077, 5.923], [-0.064, 6.268, 5.894], [0.034, 2.076, 5.928], [6.29, 2.096, 7.403], [6.251, 6.248, 7.461], [2.125, 2.02, 7.418], [2.027, 6.274, 7.305], [6.36, 8.356, 8.879], [6.192, 4.167, 8.919], [2.079, 4.199, 8.805], [2.082, 8.26, 9.104], [8.312, 3.791, 10.302], [4.324, 0.547, 10.368], [8.269, 0.867, 10.425], [2.492, 5.97, 10.603], [4.302, 3.526, 10.654], [0.843, 5.366, 12.573], [4.078, 7.026, 12.57], [7.441, 0.291, 12.817], [5.869, 3.684, 12.911], [2.447, 2.003, 12.931], [8.328, 2.764, 13.174], [4.953, 1.239, 13.227], [6.623, 6.177, 13.192], [3.333, 4.472, 13.28], [1.638, 7.902, 13.283], [0.791, 5.352, 15.37], [4.133, 7.029, 15.367], [7.486, 0.333, 15.443], [5.8, 3.69, 15.48], [2.465, 2.011, 15.496], [6.635, 6.194, 16.012], [1.647, 7.835, 16.053], [8.306, 2.85, 16.037], [4.981, 1.166, 16.042], [3.281, 4.541, 16.064], [6.645, 2.003, 17.623], [1.622, 3.696, 17.624], [8.312, 7.012, 17.612], [4.965, 5.369, 17.624], [3.306, 0.328, 17.626], [7.466, 4.521, 18.261], [2.464, 6.189, 18.284], [0.8, 1.171, 18.272], [5.81, 7.851, 18.27], [4.135, 2.851, 18.28], [6.637, 2.011, 20.403], [1.63, 3.681, 20.417], [8.313, 7.021, 20.399], [4.964, 5.355, 20.415], [3.303, 0.34, 20.419], [7.472, 4.521, 21.04], [2.466, 6.189, 21.063], [0.798, 1.168, 21.063], [5.803, 7.859, 21.062], [4.132, 2.846, 21.065]]}}], "notes_on_the_results": {"notes": ["in cell 1 the two interfaces together are rich in the semiconductor's anions, as the search could choose among a face's endings and add atoms; a real contact with fewer to draw on could have another barrier", "at electron barriers under 0.09 eV the Fermi level is inside r²SCAN's own conduction band, whose electrons may hold the barrier up", "in its cell the two crystals have mixed, so the interface isn't abrupt: the barrier there is that of the mixed layer found, and not of the contact's own crystal and face, and the interface energy includes the heat of that reaction, as far as this thin cell and short search let it go", "the search could add or remove atoms at the chemical potentials given, as if from a reservoir, and the interface energy includes what that gained; had the two crystals been their only source, with pure elements left over, the same cells would give 0.18 J/m², or less if those elements reacted in turn"]}, "run_times": ["structure search with the learned potential PET-MAD, 5 runs (121 to 177 atoms): 597 to 1,077 s each on 16 vCPUs (AMD EPYC, Intel Xeon).", "r²SCAN relaxation in our DFT code (121 atoms): 69 s on 16 vCPUs (AMD EPYC).", "r²SCAN single point in our DFT code (121 atoms): 407 s on 16 vCPUs (AMD EPYC)."]}